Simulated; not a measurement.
{"formula": "CoNiGa2", "space_group": "Fm-3m", "property": "relaxed structure and formation energy", "method": {"name": "r²SCAN", "program": "dft", "known_error": "On magnetic metals in our tests, it missed measured formation enthalpies by 0.08 eV per atom and volumes by 2% on average. Its competing phases and elements may have used any of our builds. Put on one zero, their energies agreed within 0.13 meV per atom in nine of ten, but about one magnetic run in fifty ended in another state."}, "notes": ["A learned potential took the relaxation's first steps, and DFT finished it. No distortion of lower symmetry was looked for, except any that an order of spins or orbitals brings, so the crystal may be unstable against one.", "The hull is built from a list of measured and predicted phases of these elements, in the same method. Most of those were relaxed by a learned potential and then loosely by DFT, which in a few left the potential's cell as it was.", "In our tests the cohesive energies of 22 transition metals missed by 0.4 eV per atom on average, and a compound carries its elements' errors in proportion.", "The states at the Fermi level are averaged over about 0.1 eV.", "The formation energy is relative to ferromagnetic fcc Co (lower in r²SCAN than its usual form), ferromagnetic fcc Ni and α-Ga.", "r²SCAN puts the magnetic metals Cr, Fe and Co too low in energy beside many of their compounds, so one that has been made can seem unstable, most of all where that element is among its competing phases. In our tests, the formation energies of CoSb, Co₂P, Zr₂Co, HfCo₂, FeGe, FeSi and Cr₃Si lay about 0.1 to 0.2 eV per atom above measured ones, but those of Pt's alloys with Cr or Fe (CrPt₃, FePt, FePt₃ and Fe₃Pt) lay about as far below.", "r²SCAN can give a metal moments that are too large, or that the real one lacks, and can choose the wrong order."], "values": {"formation_energy_eV_per_atom": -0.281, "energy_above_hull_meV_per_atom": 33, "cohesive_energy_eV_per_atom": 4.05, "band_gap_eV": 0.0, "states_at_fermi_level_per_eV_per_atom": 0.23, "unenhanced_sommerfeld_coefficient_mJ_per_K2_per_mol_of_atoms": 0.54, "density_g_per_cm3": 8.94, "volume_Å3_per_atom": 11.94, "magnetic_order": "ferromagnetic", "kind_of_order_is_decided_in_this_method": true, "net_moment_μB_per_formula_unit": 1.37, "dimensions_of_bonding": 3, "is_polar": false, "nearest_neighbours_Å": {"Co–Ga": 2.49, "Ni–Ga": 2.49}, "neighbours": {"Co": "8 Ga at 2.49 Å and 6 Ni at 2.88 Å", "Ni": "8 Ga at 2.49 Å and 6 Co at 2.88 Å", "Ga": "4 Co at 2.49 Å, 4 Ni at 2.49 Å and 6 Ga at 2.88 Å"}, "lowest_mixture_of_other_formulas": [{"formula": "Ni2Ga3", "space_group": "P-3m1", "share_of_atoms": 0.625, "formation_energy_eV_per_atom": -0.426, "structure_is_from": "the Materials Project"}, {"formula": "CoGa", "space_group": "Pm-3m", "share_of_atoms": 0.25, "formation_energy_eV_per_atom": -0.189, "structure_is_from": "the Materials Project"}, {"formula": "Co", "share_of_atoms": 0.125}], "energy_above_that_mixture_meV_per_atom": 33}, "structure": {"cell": {"a": 5.759}, "sites": [["Co", "4a", 0, 0, 0], ["Ni", "4b", 0.5, 0.5, 0.5], ["Ga", "8c", 0.25, 0.25, 0.25]], "relaxed_in": "r²SCAN", "before_relaxation": {"source": "a calculated one from the Alexandria database", "space_group": "Fm-3m", "cell": {"a": 5.804}, "sites": [["Co", "4a", 0, 0, 0], ["Ni", "4b", 0.5, 0.5, 0.5], ["Ga", "8c", 0.25, 0.25, 0.25]]}}, "notes_on_the_results": {"notes": ["Another structure of this formula, one from the Materials Project in space group P4/mmm, lies 2 meV per atom above the crystal, which counts as a tie, and has nearly the same volume."]}, "run_times": {"relaxation_and_ground_state": ["The learned potential PET-OMat, first guess at the structure, which DFT may not use (4 atoms): 7 s on 4 vCPUs (Intel Xeon).", "r²SCAN single point, 10 runs: from 4 s (4 atoms, 9×9×9 k-mesh, light settings) to 32 s (16 atoms, 216 k-points, spin-polarised, light settings) on 4 vCPUs (Intel Xeon), summing to 2.2 min.", "r²SCAN single point (16 atoms, 432 k-points, spin-polarised): 23 s on 16 vCPUs (Intel Xeon).", "r²SCAN relaxation (4 atoms, 9×9×9 k-mesh, spin-polarised, 4 steps): 13 s on 4 vCPUs (Intel Xeon).", "r²SCAN relaxation, 3 runs (spin-polarised): from 7 s (8 atoms, 864 k-points, 5 steps) to 25 s (16 atoms, 200 k-points, 5 steps) on 16 vCPUs, summing to 41 s.", "r²SCAN single point with band energies (4 atoms, 16×16×16 k-mesh, bands at 145 k-points, spin-polarised): 20 s on 4 vCPUs (Intel Xeon).", "Together these used 28 vCPU-minutes."]}}